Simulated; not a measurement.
{"formula": "HgSe", "space_group": "P4_2/mnm", "property": "relaxed structure and formation energy", "method": {"name": "r²SCAN+rVV10", "program": "our DFT code"}, "notes": ["A learned potential took the relaxation's first steps, and DFT finished it. No distortion of lower symmetry was looked for, except any that an order of spins or orbitals brings, so the crystal may be unstable against one.", "The values with spin–orbit coupling rest on a further run, with no atom moved. All the others leave it out. In our tests on six compounds, our DFT code and VASP differed by 0.01 eV per atom on average in the coupling's effect on the formation energy.", "The hull is built from a list of measured and predicted phases of these elements, in the same method. Most of those were relaxed by a learned potential and then loosely by DFT, which in a few left the potential's cell as it was."], "caution": "Some of these results are doubtful; see the notes after them.", "structure": {"cell": {"a": 7.472, "c": 4.374}, "sites": [["Hg", "4f", 0.1845, 0.1845, 0], ["Se", "4g", 0.1796, 0.8204, 0]], "relaxed_in": "r²SCAN+rVV10", "before_relaxation": {"source": "a calculated one from the Alexandria database", "space_group": "P4_2/mnm", "cell": {"a": 7.662, "c": 4.413}, "sites": [["Hg", "4f", 0.1836, 0.1836, 0], ["Se", "4g", 0.1772, 0.8228, 0]]}}, "values": {"formation_energy_eV_per_atom": -0.183, "energy_above_hull_meV_per_atom": 71, "cohesive_energy_eV_per_atom": 1.91, "band_gap_eV": 0.0, "states_at_fermi_level_per_eV_per_atom": 0.006, "unenhanced_sommerfeld_coefficient_mJ_per_K2_per_mol_of_atoms": 0.013, "density_g_per_cm3": 7.6, "volume_Å3_per_atom": 30.53, "magnetic_order": "none", "formation_energy_with_spin_orbit_eV_per_atom": -0.195, "band_gap_with_spin_orbit_eV": 0.0, "states_at_fermi_level_with_spin_orbit_per_eV_per_atom": 0.009, "dimensions_of_bonding": 3, "is_polar": false, "nearest_neighbours_Å": {"Hg–Se": 2.62}, "neighbours": {"Hg": "4 Se (2 at 2.62 and 2 at 2.72 Å) [HgSe₄ tetrahedron, angles 88 to 113°]", "Se": "4 Hg (2 at 2.62 and 2 at 2.72 Å)"}, "shortest_distances_of_other_pairs_Å": {"Hg–Hg": 3.9}, "lowest_mixture_of_other_formulas": [{"formula": "Hg2Se", "space_group": "C2/c", "share_of_atoms": 0.5, "formation_energy_eV_per_atom": -0.123, "structure_is_from": "our own calculations"}, {"formula": "HgSe2", "space_group": "Pa-3", "share_of_atoms": 0.5, "formation_energy_eV_per_atom": -0.07, "structure_is_by_analogy": true}], "energy_above_that_mixture_meV_per_atom": -87}, "measured": ["Measured on HgSe (F-43m): band gap 0.0 eV (zero-gap material).", "Measured on HgSe (F-43m): cohesive energy 1.82 eV per atom (298 K).", "Measured on HgSe (F-43m): cohesive energy 344 kJ/mol (heats of formation).", "Measured on HgSe (sphalerite, F-43m): density 8.25 g/cm³.", "Measured on HgSe (zinc blende, F-43m): density 8.11 g/cm³.", "Measured on HgSe (F-43m): formation enthalpy -43.3 kJ/mol.", "Measured on HgSe (α, F-43m): formation enthalpy -57.011 kJ/mol (298 K).", "Measured on HgSe (α, F-43m): formation enthalpy -57 kJ/mol (298.15 K, third-law evaluation, uncertainty 20, torsion-effusion vapour pressure).", "Measured on HgSe (F-43m): volume 28.15 Å³/atom (diffraction).", "Measured on HgSe (F-43m): volume 28.07 Å³/atom (diffraction)."], "notes_on_the_results": {"notes": ["The states at the Fermi level are averaged over about 0.1 eV. The mesh of k-points doesn't resolve so few, so they and the Sommerfeld coefficient are only rough.", "Through its 4 Se, Hg shares an edge with 1 Hg, and corners with 10 Hg (Hg–Se–Hg 113°).", "The formation energy is relative to solid Hg and trigonal Se.", "The crystal lies 71 meV per atom above another structure of this formula, one from the Materials Project in space group P3_221. That structure has a formation energy of −0.254 eV per atom and 26.2 Å³ per atom, and is listed with 6 atoms in its primitive cell. On its own mesh of k-points, that structure's gap is 1.1 eV in r²SCAN+rVV10. The Materials Project or the COD lists a sample in that space group.", "Another structure of this formula, a measured one (COD 9000047) in space group F-43m, lies 46 meV per atom below the crystal.", "This formula's usual form at room temperature is the measured one in space group F-43m, though that isn't the lowest in this calculation.", "No moments survive from a start with parallel spins.", "Any gap is under 0.05 eV, as the valence and conduction bands touch or nearly do. They are at most 0.01 eV apart.", "With spin–orbit coupling any gap is at most 0.03 eV.", "Its bands, in r²SCAN+rVV10, touch or overlap only slightly, and that functional can close a real gap."], "on_the_method": {"known_error": "On compounds with a large volume per atom in our tests, it missed measured formation enthalpies by 0.06 eV per atom and volumes by 1.7% on average. Its competing phases and elements may have used any of our builds. Put on one zero, their energies agreed within 0.13 meV per atom in nine of ten, but about one magnetic run in fifty ended in another state."}}, "run_times": {"relaxation_and_ground_state": ["The learned potential PET-MAD, first guess at the structure, which DFT may not use (8 atoms): 12 s on 4 vCPUs (AMD EPYC).", "Our DFT code, r²SCAN+rVV10 single point, 5 runs (8 atoms): from 7 s (48 k-points, light settings) to 18 s (192 k-points) on 4 vCPUs (Intel Xeon), summing to 65 s.", "Our DFT code, r²SCAN+rVV10 relaxation (8 atoms, 72 k-points, 5 steps): 17 s on 4 vCPUs (Intel Xeon).", "Our DFT code, r²SCAN+rVV10 single point with band energies, 2 runs (8 atoms, 90 k-points): 9 s (bands at 73 k-points) and 17 s (bands at 320 k-points) on 16 vCPUs (Intel Xeon).", "Our DFT code, r²SCAN+rVV10 single point with band energies, 3 runs (8 atoms, 90 k-points): from 13 s (bands at 10 k-points) to 13 s (bands at 7 k-points) on 4 vCPUs (Intel Xeon), summing to 39 s.", "Our DFT code, r²SCAN+rVV10 single point with density of states (8 atoms, 108 k-points, 864-point k-mesh for the density of states): 16 s on 16 vCPUs (Intel Xeon).", "Our DFT code, r²SCAN+rVV10+SOC single point with density of states (8 atoms, 108 k-points, 864-point k-mesh for the density of states): 3.0 min on 16 vCPUs (Intel Xeon).", "Our DFT code, r²SCAN+rVV10+SOC single point with band energies (8 atoms, 108 k-points, bands at 10 k-points): 19 s on 16 vCPUs (Intel Xeon).", "Together these used 72 vCPU-minutes."]}}